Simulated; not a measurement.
{"formula": "ZrPd4Au4", "space_group": "I4/mmm", "property": "relaxed structure and formation energy", "method": {"name": "r²SCAN", "program": "our DFT code", "known_error": "On alloys and other crystals with few anions or none in our tests, it missed measured formation enthalpies by 0.05 eV per atom and volumes by 1.5% on average. Its competing phases and elements may have used any of our builds. Put on one zero, their energies agreed within 0.13 meV per atom in nine of ten, but about one magnetic run in fifty ended in another state."}, "notes": ["A learned potential took the relaxation's first steps, and DFT finished it. No distortion of lower symmetry was looked for, except any that an order of spins or orbitals brings, so the crystal may be unstable against one.", "The values with spin–orbit coupling rest on a further run, with no atom moved. All the others leave it out. In our tests on six compounds, our DFT code and VASP differed by 0.01 eV per atom on average in the coupling's effect on the formation energy.", "The hull is built from a list of measured and predicted phases of these elements, in the same method. Most of those were relaxed by a learned potential and then loosely by DFT, which in a few left the potential's cell as it was.", "In our tests the cohesive energies of 22 transition metals missed by 0.4 eV per atom on average, and a compound carries its elements' errors in proportion.", "The states at the Fermi level are averaged over about 0.1 eV.", "The formation energy is relative to ω-Zr (lower in r²SCAN than its usual form), fcc Pd (ferromagnetic in r²SCAN, unlike the real metal; the moments lower that metal by about 10 meV per Pd atom) and fcc Au.", "Our list of phases has no other structure of this formula, so none was compared."], "structure": {"cell": {"a": 8.464, "c": 4.168}, "sites": [["Zr", "2a", 0, 0, 0], ["Pd", "8i", 0.3291, 0, 0], ["Au", "8h", 0.3326, 0.3326, 0]], "relaxed_in": "r²SCAN", "before_relaxation": {"source": "a calculated one, made by putting other elements into a structure from the Materials Project or the Crystallography Open Database and relaxing it with the learned potential PET-OMat", "space_group": "I4/mmm", "cell": {"a": 8.521, "c": 4.204}, "sites": [["Zr", "2a", 0, 0, 0], ["Pd", "8i", 0.3281, 0, 0], ["Au", "8h", 0.3328, 0.3328, 0]]}}, "values": {"formation_energy_eV_per_atom": -0.414, "energy_above_hull_meV_per_atom": 20, "cohesive_energy_eV_per_atom": 4.39, "band_gap_eV": 0.0, "states_at_fermi_level_per_eV_per_atom": 0.23, "unenhanced_sommerfeld_coefficient_mJ_per_K2_per_mol_of_atoms": 0.54, "density_g_per_cm3": 14.51, "volume_Å3_per_atom": 16.59, "magnetic_order": "none", "formation_energy_with_spin_orbit_eV_per_atom": -0.427, "band_gap_with_spin_orbit_eV": 0.0, "states_at_fermi_level_with_spin_orbit_per_eV_per_atom": 0.24, "dimensions_of_bonding": 3, "is_polar": false, "nearest_neighbours_Å": {"Zr–Pd": 2.79, "Pd–Au": 2.82}, "neighbours": {"Zr": "4 Pd at 2.79 Å and 8 Au at 2.89 Å [cuboctahedron]", "Pd": "1 Zr at 2.79 Å, 6 Au (2 at 2.82 and 4 at 2.87 Å) and 5 Pd (1 at 2.89 and 4 at 2.92 Å) [cuboctahedron]", "Au": "6 Pd (2 at 2.82 and 4 at 2.87 Å), 4 Au (2 at 2.83 and 2 at 2.87 Å) and 2 Zr at 2.89 Å [cuboctahedron]"}, "lowest_mixture_of_other_formulas": [{"formula": "ZrPd6Au5", "space_group": "Cmmm", "share_of_atoms": 0.444, "formation_energy_eV_per_atom": -0.382, "structure_is_from": "Alexandria"}, {"formula": "ZrPd3Au4", "space_group": "Immm", "share_of_atoms": 0.444, "formation_energy_eV_per_atom": -0.449, "structure_is_from": "OQMD"}, {"formula": "ZrPd3Au2", "space_group": "Cmmm", "share_of_atoms": 0.111, "formation_energy_eV_per_atom": -0.585, "structure_is_by_analogy": true}], "energy_above_that_mixture_meV_per_atom": 20}, "notes_on_the_results": {"notes": ["No lower state came from starting with parallel spins.", "Its electrons could fill whole bands, but these overlap the next by at least 1.62 eV."]}, "run_times": {"relaxation_and_ground_state": ["The learned potential PET-MAD, first guess at the structure, which DFT may not use (9 atoms): 12 s on 4 vCPUs (AMD EPYC).", "Our DFT code, r²SCAN single point, 5 runs (9 atoms): from 11 s (320 k-points, light settings) to 15 s (320 k-points, spin-polarised, light settings) on 4 vCPUs (AMD EPYC), summing to 63 s.", "Our DFT code, r²SCAN relaxation (9 atoms, 320 k-points, 6 steps): 11 s on 16 vCPUs (AMD EPYC).", "Our DFT code, r²SCAN single point with band energies (9 atoms, 320 k-points, bands at 150 k-points): 7 s on 16 vCPUs (AMD EPYC).", "Our DFT code, r²SCAN single point with density of states (9 atoms, 192 k-points, 1,536-point k-mesh for the density of states): 22 s on 4 vCPUs (AMD EPYC).", "Our DFT code, r²SCAN+SOC single point with density of states (9 atoms, 192 k-points, 1,536-point k-mesh for the density of states): 25 s on 16 vCPUs (AMD EPYC).", "Together these used 18 vCPU-minutes."]}}